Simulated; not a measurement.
{"formula": "AgIn3Sn2Se8", "space_group": "R3m", "property": "electric field gradients and quadrupole couplings", "method": {"name": "r²SCAN+rVV10", "program": "dft", "known_error": "In our tests on 74 crystals, 83 quadrupole couplings of various elements lay typically 10% from the measured ones, and within 25% four times in five, though small ones can be far off."}, "notes": ["The gradients are for atoms at rest. Vzz is the tensor's principal value of largest size. A coupling is the size of eQVzz/h, for the isotope's tabulated quadrupole moment Q (Stone, IAEA, INDC(NDS)-0833, 2021). A site's number counts its element's sites in the structure's order.", "Spin–orbit coupling is left out, which can move the gradients at and beside In and Sn. In our tests it moved some heavy elements' by next to nothing, and Bi's in Bi₂Se₃ by over half."], "caution": "Some of these results are doubtful; see the notes after them.", "values": {"sites": {"Ag": {"Vzz_1e21_V_per_m2": -0.84, "asymmetry": 0.0}, "In": {"Vzz_1e21_V_per_m2": -1.56, "asymmetry": 0.82, "Vzz_axis": "at 51° to its shortest bond (to Se)", "isotope": "115In", "quadrupole_coupling_size_MHz": 29.1, "highest_NQR_line_MHz": 4.58}, "Sn1": {"Vzz_1e21_V_per_m2": -3.29, "asymmetry": 0.0}, "Sn2": {"Vzz_1e21_V_per_m2": -0.38, "asymmetry": 0.0}, "Se1": {"Vzz_1e21_V_per_m2": -4.8, "asymmetry": 0.0}, "Se2": {"Vzz_1e21_V_per_m2": 14.1, "asymmetry": 0.0}, "Se3": {"Vzz_1e21_V_per_m2": 13.9, "asymmetry": 0.09}, "Se4": {"Vzz_1e21_V_per_m2": 7.62, "asymmetry": 0.82}}}, "structure": {"cell": {"a": 8.242, "c": 19.269}, "sites": [["Ag", "3a", 0, 0, 0], ["In", "9b", 0.1609, 0.8391, 0.2132], ["Sn", "3a", 0, 0, 0.3726], ["Sn", "3a", 0, 0, 0.7639], ["Se", "3a", 0, 0, 0.1359], ["Se", "3a", 0, 0, 0.6221], ["Se", "9b", 0.149, 0.851, 0.4639], ["Se", "9b", 0.1756, 0.8244, 0.9586]], "relaxed_in": "r²SCAN+rVV10", "starting_structure": "a calculated one from the Alexandria database"}, "ground_state": {"method": "r²SCAN+rVV10", "program": "dft", "energy_above_hull_meV_per_atom": 52, "magnetic_order": "none"}, "notes_on_the_results": {"notes": ["By Löwdin's projections, In's p orbital along the axis of Vzz holds 0.54 electrons, and the two across it 0.53 each on average. These counts move charge from anions to cations, so they compare only between sites with like neighbours, and to about 0.03 electron. In our tests an imbalance of under 0.2 electron followed the gradient poorly.", "At Ag, Sn1, Sn2, Se1, Se2, Se3 and Se4, a coarser mesh of k-points may change the gradient by up to a quarter, or by 0.04 × 10²¹ V/m² where it is small.", "Where the asymmetry is near 1, Vzz's sign and axis say little."]}, "run_times": {"this_property": ["r²SCAN+rVV10 single point with electric field gradients, 2 runs (14 atoms): 33 s (7×7×7 k-mesh) and 44 s (8×8×8 k-mesh) on 16 vCPUs (AMD EPYC).", "r²SCAN+rVV10 single point (14 atoms, 7×7×7 k-mesh): 38 s on 16 vCPUs (AMD EPYC).", "Together these used 31 vCPU-minutes."]}}